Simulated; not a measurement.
{"formula": "Cu2AlSe3", "space_group": "Cc", "property": "band gap", "method": {"name": "HSE06, without phonons or spin–orbit coupling", "program": "dft", "known_error": "In our tests HSE06 closed several narrow gaps, of up to 0.3 eV, and an optical one of 0.75 eV. A zero can also be false where the real crystal has a lower symmetry."}, "notes": ["The calculation keeps the crystal's symmetry, so it could miss a gap that needs orbitals or charges to order, or atoms to pair."], "values": {"band_gap_eV": 0.0}, "structure": {"cell": {"a": 6.813, "b": 11.774, "c": 6.74, "beta": 109.64}, "sites": [["Cu", "4a", 0, 0.083, 0], ["Cu", "4a", 0.013, 0.2496, 0.5025], ["Al", "4a", 0.0167, 0.4145, 0.0111], ["Se", "4a", 0.382, 0.0828, 0.1287], ["Se", "4a", 0.3845, 0.2512, 0.6281], ["Se", "4a", 0.3881, 0.4155, 0.1272]], "relaxed_in": "r²SCAN", "starting_structure": "a calculated one from the Open Quantum Materials Database"}, "ground_state": {"method": "r²SCAN", "program": "dft", "energy_above_hull_meV_per_atom": 0, "band_gap_eV": 0.0, "magnetic_order": "none"}, "run_times": {"this_property": ["HSE06 single point with band energies (12 atoms, 4×4×4 k-mesh, bands at 3 k-points): 69 s on 16 vCPUs (AMD EPYC).", "HSE06 single point (12 atoms, 4×4×4 k-mesh): 38 s on 16 vCPUs (AMD EPYC).", "Together these used 29 vCPU-minutes."]}}